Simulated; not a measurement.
{"material": "amorphous Sb₂₇As₁₇Te₅₀Se₆", "nominal_atomic_percent": {"As": 17.0, "Sb": 27.0, "Se": 6.0, "Te": 50.0}, "how_its_cells_were_made": "A learned potential (a NEP) cooled 6 melts of about 100 atoms (starting temperature 1200 K) at 0.7 K/ps, under 0.3 GPa, and another, PET-MAD, annealed them. VASP, in r²SCAN+rVV10 without spin, then relaxed each glass's atoms and volume at 0 K. The melts were cooled under a load, which was chosen to bring six trial glasses near their measured densities. So fast a quench leaves more disorder than a real glass has, and the composition may really crystallise or unmix.", "cell": "Number 2 of 6. One cell's values scatter about the glass's.", "atoms_in_the_cell": {"As": 17, "Sb": 27, "Se": 6, "Te": 50}, "structure": {"method": "A learned potential's quench, last relaxed in r²SCAN+rVV10 by our DFT code.", "cubic_cell_side_angstrom": 15.037, "positions_angstrom": {"As": [[3.65, 6.16, 10.36], [11.39, 1.6, 4.37], [12.65, 10.25, 3.04], [6.46, 7.3, 14.17], [6.3, 14.51, 12.74], [7.88, 1.59, 4.56], [11.21, 4.06, 4.18], [9.58, 1.18, 2.77], [1.29, 5.83, 11.05], [14.23, 10.49, 4.94], [1.5, 11.77, 2.46], [2.35, 10.97, 0.25], [14.9, 0.37, 10.77], [4.93, 12.5, 12.94], [6.77, 10.9, 13.47], [4.98, 9.25, 13.91], [8.44, 14.97, 6.32]], "Sb": [[0.52, 2.52, 5.18], [4.12, 10.38, 9.9], [10.78, 3.17, 12.79], [13.9, 8.97, 13.14], [12.59, 14.13, 10.58], [9.7, 9.09, 10.7], [13.11, 12.9, 7.99], [14.43, 1.76, 13.03], [3.19, 1.99, 1.37], [1.79, 6.44, 2.26], [0.08, 8.71, 8.41], [5.45, 13.38, 8.83], [4.3, 0.71, 5.41], [1.16, 13.31, 11.92], [3.5, 3.91, 13.7], [13.08, 7.86, 1.8], [10.52, 7.03, 14.51], [14.06, 13.99, 4.26], [1.53, 14.98, 8.22], [10.34, 10.02, 6.56], [8.03, 6.38, 2.76], [10.42, 3.54, 8.22], [8.12, 14.16, 14.8], [7.05, 3.73, 14.24], [12.39, 6.13, 10.45], [7.33, 10.36, 3.78], [6.6, 8.23, 7.39]], "Se": [[0.2, 8.41, 0.46], [8.21, 8.15, 0.66], [14.2, 0.54, 6.44], [13.33, 8.74, 6.24], [7.55, 11.75, 0.51], [3.99, 9.39, 1.05]], "Te": [[12.52, 4.41, 6.45], [3.68, 14.97, 10.29], [5.26, 5.77, 0.93], [1.22, 4.12, 0.61], [6.37, 0.82, 7.7], [9.4, 4.22, 0.65], [9.33, 6.5, 11.97], [10.29, 0.76, 7.99], [3.38, 6.61, 12.97], [3.9, 9.74, 7.1], [14.77, 5.67, 8.8], [6.32, 8.65, 10.29], [8.76, 4.01, 5.24], [10.27, 13.71, 13.02], [7.11, 4.5, 9.44], [8.35, 2.2, 11.96], [12.61, 9.0, 10.36], [1.93, 8.92, 10.99], [4.85, 11.72, 3.82], [14.41, 6.19, 3.67], [12.35, 2.82, 10.29], [0.54, 11.73, 8.71], [9.6, 7.7, 8.19], [11.36, 9.79, 14.16], [4.66, 3.65, 10.53], [13.36, 1.23, 2.71], [6.28, 1.59, 0.89], [10.58, 11.76, 8.82], [13.61, 12.26, 12.49], [13.47, 6.09, 13.07], [1.3, 0.01, 14.26], [3.93, 13.11, 0.24], [7.6, 13.39, 10.75], [1.65, 3.16, 11.59], [3.05, 13.39, 6.39], [7.76, 11.25, 6.42], [10.19, 7.7, 4.0], [1.92, 0.55, 3.53], [11.4, 13.16, 5.05], [2.35, 7.48, 7.12], [11.66, 0.74, 14.16], [14.0, 11.94, 1.58], [1.52, 9.6, 3.9], [2.34, 2.58, 7.37], [5.92, 7.96, 4.19], [2.8, 4.9, 4.52], [5.99, 14.25, 3.62], [9.89, 13.61, 2.71], [4.8, 3.45, 3.18], [5.78, 5.5, 7.21]]}}, "density": {"method": "The volume that VASP's r²SCAN+rVV10 gave after the learned potential's quench.", "known_error": "It was about 4% under the measured density in 32 chalcogenide glasses and films.", "g_per_cm3": 5.57}, "thermal_conductivity": {"method": "Calculated by the harmonic theory of Allen and Feldman, in r²SCAN+rVV10 without spin, by our plane-wave PAW DFT code. That relaxed the cell's atoms again at its volume, to 0.003 eV/Å, and found its force constants by perturbation theory, at 300 eV and Γ. They were interpolated to 4×4×4 wavevectors. The long-ranged forces of the Born charges are left out in this cell, and the levels there are smeared by 0.05 eV. A mode's diffusivity sums its couplings to the others by the heat flux, and we gave that sum's delta function a Gaussian's standard deviation of 0.29 meV, which is four spacings of the lower half of the modes. The modes have Bose–Einstein statistics, and the structure is frozen at every temperature. Anharmonicity, the long free paths of sound waves, any electrons' heat and a film's interfaces are left out.", "known_error": "It usually reads low, and it failed its check on changes. For about 35 chalcogenide glasses and films at room temperature, it gave a median of about 0.75 of the measured value, and 0.6 to 1.15 for eight in ten. Most bulk selenides read about 0.7, as did Ge₂Sb₂Te₅, the best-measured film, while one laboratory's films and two Te-rich glasses mostly read high. It followed the changes among bulk Ge–Ga–Se glasses, but among like tellurides it did worse than assuming none. Other temperatures are unchecked, and many such glasses soften or crystallise below 600 K.", "cautions": ["Some of these results are doubtful; see the notes after them."], "at_300_k_w_per_m_k": 0.141, "along_x_y_and_z_at_300_k_w_per_m_k": [0.158, 0.125, 0.141], "by_temperature_w_per_m_k": {"100 K": 0.132, "150 K": 0.138, "200 K": 0.14, "250 K": 0.14, "300 K": 0.141, "400 K": 0.142, "500 K": 0.142, "600 K": 0.142}, "notes_on_the_results": {"cautions": ["In this cell, some interpolated modes away from Γ are imaginary, and are left out.", "Its response to a field was very uneven, or off by over 10% by the program's estimate, so it was run again without the field."]}}, "run_times": ["r²SCAN+rVV10 relaxation, perturbation theory with a field and Allen–Feldman sums in our DFT code (100 atoms): 3,088 s on 16 vCPUs (AMD EPYC).", "r²SCAN+rVV10 relaxation, perturbation theory and Allen–Feldman sums in our DFT code (100 atoms): 2,950 s on 16 vCPUs (AMD EPYC)."]}